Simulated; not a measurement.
{"title": "The residual resistivity of Al5Mo (space group R-3c) with vacancies on sites of Al, 6.2 for each 100 of all its sites, which is 8% of its Al sites", "composition, at.%": {"Al": 82.2, "Mo": 17.8}, "the perfect crystal": "Al5Mo (space group R-3c), R-3c (167)", "series": ["The residual resistivity of Al5Mo (space group R-3c) with vacancies on sites of Al", "The residual resistivity of Al5Mo (space group R-3c) with defects, about 6 for each 100 of all the crystal's sites", "The residual resistivity of aluminides with vacancies on sites of Al, about 6 for each 100 of all the crystal's sites"], "method": "The Kubo–Greenwood formula, summed by our own script on the levels and velocities of plane-wave PAW DFT in VASP 6.6.1, in r²SCAN, PBEsol and LDA, all on structures that PBEsol relaxed at 400 eV on 2×2×2 k-points. Each method has one self-consistent run on each cell, on 8 other inequivalent k-points, at 400 eV, with a Gaussian smearing of 0.1 eV and the PBE PAW datasets Al and Mo. The runs have no spin, and no moments were tried. A periodic cell conducts perfectly by itself, so each one's conductivity, as a mean over directions, was summed with an added scattering rate η of 0.1 to 0.5 eV (a Lorentzian's half width), and fitted to 1/(ρ + aη) + cη. The result is the cells' mean ρ, and the extrapolation is our own. The atoms are at rest, so it leaves out phonons, as well as grain boundaries, surfaces, spin–orbit coupling and localisation beyond the cell.", "structures found by": "Three supercells of different shapes each had 160 Al and 32 Mo sites. In each, 12 random Al atoms were taken out. Each cell was shaken and relaxed on the learned potential PET-MAD, and PBEsol then relaxed its atoms and its cell. The disorder is frozen in, and wasn't annealed. We didn't calculate whether the crystal would hold so much, or would hold it in this form, so a real film may instead have other defects, clusters or a second phase.", "our tests": "We compared about 680 of our results with about 3 defects for each 100 sites, in PBEsol, with the dilute limit by another method and program, which they needn't match exactly. In hosts with ample carriers, about 530 defects with no spin gave a median of 0.99 times that limit, with four fifths between 0.78 and 1.22 times, and all between 0.3 and 2.5. Another 70 weak scatterers, whose limit is under 5 µΩ·cm, gave 0.8 to 2.3 times, and 34 that were run with spin 0.2 to 1.9. In semimetals and other hosts with few carriers, 46 gave 0.1 to 3.3 times. That leaves out the cases that we call unresolved and ten whose guests lay in another place, and no larger amount was compared. The functionals share these errors, so their spread is no bound on them.", "lab check": "This method narrowly passed its lab check on crystals. r²SCAN (or PBEsol, for three with moments) was off by a factor of 1.32 on average, where our limit for passing is 1.35, against the measured residual resistivities of 21 crystals with 2 to 26% of vacancies or solutes. It gave 0.6 to 1.3 times the measured value, but 3.5 times for one nitride whose perfect crystal is unstable. It put in the right order all ten pairs that differ only in amount, and whose measured values differ by over 20%. None had interstitials or exchanged atoms, and none was of NiAl, TiN, Ru, Mo, Rh or Ir.", "doubts": ["Some of these results are doubtful; see the notes after them."], "results": {"r²SCAN": {"the residual resistivity, in µΩ·cm": 119, "the same from each cell alone, µΩ·cm": [107, 136, 114], "the same from η of 0.2 to 0.6 eV, µΩ·cm": 136, "the same for the perfect crystal, which should give zero, µΩ·cm": 1.4, "states at the Fermi level, per eV and atom": 0.32, "the perfect crystal's states there": 0.25}, "PBEsol": {"the residual resistivity, in µΩ·cm": 121, "the same from each cell alone, µΩ·cm": [110, 134, 117], "the same from η of 0.2 to 0.6 eV, µΩ·cm": 138, "the same for the perfect crystal, which should give zero, µΩ·cm": 1.6, "states at the Fermi level, per eV and atom": 0.35, "the perfect crystal's states there": 0.26}, "LDA": {"the residual resistivity, in µΩ·cm": 121, "the same from each cell alone, µΩ·cm": [110, 135, 119], "the same from η of 0.2 to 0.6 eV, µΩ·cm": 138, "the same for the perfect crystal, which should give zero, µΩ·cm": 1.6, "states at the Fermi level, per eV and atom": 0.35, "the perfect crystal's states there": 0.26}}, "the methods' range, as % of their mean": 2, "the resistivity over the number of defects for each 100 of all the sites, µΩ·cm": {"r²SCAN": 19, "PBEsol": 19, "LDA": 19}, "each element's rough share of the states at the Fermi level within the atoms' spheres, in r²SCAN, %": {"Al": 20, "Mo": 80}, "the relaxed cells, in PBEsol": {"density, g/cm³": 4.11, "the perfect crystal's density, g/cm³": 4.21, "swelling over the perfect crystal with as many sites, % by volume (unsure by 0.5 points or more)": -1.8, "the largest principal strain of any cell against the perfect crystal, at equal volumes, % (unsure by up to 2 points)": 0.7, "rms move of the atoms from their sites, Å": 0.26, "shortest and typical distance from an atom of the first element to the nearest of the second, Å": {"Mo–Mo": [4.64, 4.79], "Mo–Al": [2.54, 2.64], "Al–Al": [2.56, 2.66]}}, "the first cell": {"vectors, Å": [[-9.701, 5.682, 8.67], [-9.683, -5.634, -8.68], [0.032, -11.32, 8.677]], "atoms, Å": [["Al", -7.27, -12.78, 4.43], ["Al", -6.58, -2.82, 2.32], ["Al", -7.97, 0.1, 6.52], ["Al", -7.37, -1.45, -0.05], ["Al", -8.1, -2.73, 6.46], ["Al", -16.91, -6.96, 4.18], ["Al", -6.51, -0.03, 2.17], ["Al", -7.14, -1.27, 8.79], ["Al", -5.66, -1.36, 6.59], ["Al", -8.99, -1.35, 2.24], ["Al", -9.77, -8.59, 4.54], ["Al", -9.07, 1.42, 2.19], ["Al", -10.44, -7.03, 15.2], ["Al", -10.15, -8.82, 8.43], ["Al", -10.52, 1.53, 6.52], ["Al", -9.69, -8.47, -4.42], ["Al", -8.94, -7.16, 10.76], ["Al", -9.68, 2.89, 8.77], ["Al", -8.02, 2.86, 6.5], ["Al", -11.42, -8.46, 10.78], ["Al", -12.2, -4.2, 4.45], ["Al", -11.4, -5.62, 10.83], ["Al", -3.24, -8.45, 6.47], ["Al", -12.13, -4.18, 8.55], ["Al", -3.28, -11.27, 6.52], ["Al", -12.15, -4.18, -4.41], ["Al", -11.32, -2.84, 10.81], ["Al", -2.43, -9.87, 8.75], ["Al", -0.83, -9.93, 6.5], ["Al", -4.09, -9.86, 2.17], ["Al", -12.11, -7.04, 13.08], ["Al", -1.74, -2.82, 2.19], ["Al", -12.79, -5.63, -2.13], ["Al", -2.48, -1.38, -0.03], ["Al", -3.46, -2.8, 6.38], ["Al", -12.13, -7.12, 4.29], ["Al", -1.65, 0.01, 2.18], ["Al", -12.09, -7.04, 0.07], ["Al", -10.48, -7.16, -2.18], ["Al", -4.15, -1.45, 2.38], ["Al", -14.71, -0.12, 4.63], ["Al", -4.4, -7.17, 2.14], ["Al", -6.03, -3.62, 4.92], ["Al", -4.98, -5.78, -0.19], ["Al", -5.71, -6.99, 6.5], ["Al", -14.48, -11.32, 4.27], ["Al", -4.13, -4.32, 2.22], ["Al", -4.89, -5.56, 8.69], ["Al", -3.36, -5.63, 6.49], ["Al", -6.61, -5.5, 2.35], ["Al", -4.96, -8.58, 4.39], ["Al", -4.14, 1.42, 2.17], ["Al", -14.55, -1.4, -2.07], ["Al", -4.87, -8.45, 8.59], ["Al", -15.03, -4.09, -2.0], ["Al", -14.55, -2.92, 4.12], ["Al", -4.02, -7.05, 10.82], ["Al", -14.42, -3.01, 0.34], ["Al", -11.07, -3.34, -2.16], ["Al", -6.48, -8.41, 10.83], ["Al", -6.52, -5.63, 10.82], ["Al", -17.66, -8.44, 6.47], ["Al", -7.19, -4.2, 8.43], ["Al", -17.74, -11.18, 6.53], ["Al", -7.22, -4.11, -4.48], ["Al", -16.1, -8.46, 2.14], ["Al", -16.88, -9.71, 8.85], ["Al", -15.22, -10.0, 6.51], ["Al", -8.84, -4.17, 10.8], ["Al", -7.19, -7.01, 13.14], ["Al", -16.32, -2.66, 2.13], ["Al", -7.67, -5.79, -2.1], ["Al", -16.81, -1.32, -0.17], ["Al", -7.93, -8.4, -2.13], ["Al", -7.31, -7.3, 4.11], ["Al", -16.24, 0.04, 2.17], ["Al", -7.16, -7.22, 0.31], ["Al", -8.97, -6.96, -6.48], ["Al", -9.77, 0.05, 4.44], ["Al", -8.92, -1.38, 10.82], ["Al", -10.43, -9.88, -2.2], ["Al", -9.7, 0.03, 8.59], ["Al", -0.86, -7.0, 6.49], ["Al", -9.74, -11.33, 4.24], ["Al", -8.86, 1.38, 10.83], ["Al", -9.64, -11.26, 0.11], ["Al", -17.77, -5.63, 6.48], ["Al", -1.65, -5.61, 2.17], ["Al", -9.69, -2.79, 13.08], ["Al", -8.93, -15.52, 2.18], ["Al", -8.33, -2.97, -2.15], ["Al", -9.66, -14.09, -0.1], ["Al", -9.71, -2.85, 4.27], ["Al", -8.72, -12.8, 2.15], ["Al", -9.8, -2.79, 0.13], ["Al", -11.33, -14.04, 2.17], ["Al", -2.53, -4.22, 4.4], ["Al", -11.31, -11.31, 2.14], ["Al", -12.69, -8.71, 6.65], ["Al", -12.12, -9.83, -0.13], ["Al", -11.09, -10.9, 6.61], ["Al", -12.18, 1.44, 4.23], ["Al", -11.27, -8.53, 2.18], ["Al", -13.7, -9.82, 2.15], ["Al", -11.62, -2.8, 2.18], ["Al", -12.9, 0.11, 6.52], ["Al", -12.21, -1.46, -0.24], ["Al", -13.15, -2.58, 6.48], ["Al", -2.48, -7.09, 4.2], ["Al", -11.57, 0.08, 1.97], ["Al", -12.2, -1.37, 8.77], ["Al", -10.56, -1.45, 6.51], ["Al", -13.83, -1.23, 2.25], ["Al", -4.85, 0.02, 4.51], ["Al", -13.77, -6.95, 2.11], ["Al", -15.29, -4.15, 6.47], ["Al", -15.33, -7.01, 6.49], ["Al", -4.88, -11.33, 4.3], ["Al", -14.55, -5.63, 8.73], ["Al", -12.92, -5.72, 6.49], ["Al", -15.74, -5.27, 2.03], ["Al", -14.48, -8.48, 4.45], ["Al", -14.0, -9.76, 10.95], ["Al", -5.7, -1.36, -2.11], ["Al", -14.49, -8.46, 8.62], ["Al", -5.68, -4.08, -2.1], ["Al", -13.88, -7.11, 10.86], ["Al", -4.9, -2.81, 0.18], ["Al", -3.25, -2.82, -2.12], ["Al", -16.96, -4.19, 4.38], ["Al", -6.51, -11.27, 2.19], ["Al", -8.1, -8.47, 6.57], ["Al", -7.19, -9.88, -0.04], ["Al", -8.32, -11.37, 6.53], ["Al", -7.23, 1.48, 4.28], ["Al", -7.39, -9.9, 8.78], ["Al", -5.77, -9.95, 6.58], ["Al", -8.68, -9.66, 2.22], ["Al", -9.68, -5.5, -4.11], ["Al", -9.08, -6.95, 2.13], ["Al", -10.42, -4.23, 6.49], ["Al", -9.7, -5.53, -0.23], ["Al", -10.44, -6.97, 6.56], ["Al", -9.66, -5.64, 12.9], ["Al", -8.99, -4.25, 2.19], ["Al", -9.64, -5.62, 8.72], ["Al", -7.88, -5.54, 6.17], ["Al", -11.46, -5.53, 2.22], ["Mo", -7.26, -12.67, -0.06], ["Mo", -7.33, -1.29, 4.36], ["Mo", -9.67, -8.48, 0.0], ["Mo", -9.68, -8.44, 13.02], ["Mo", -12.09, -4.24, 0.0], ["Mo", -2.42, -9.91, 4.34], ["Mo", -12.13, -6.96, 8.68], ["Mo", -12.01, -6.98, -4.33], ["Mo", -14.54, 0.09, 0.1], ["Mo", -4.85, -5.84, 4.3], ["Mo", -14.5, -2.87, 8.66], ["Mo", -4.85, -8.44, 12.94], ["Mo", -7.3, -4.24, 0.05], ["Mo", -16.93, -9.86, 4.32], ["Mo", -7.27, -7.03, 8.66], ["Mo", -7.36, -7.06, -4.38], ["Mo", -9.74, -0.08, 0.09], ["Mo", -0.01, -5.66, 4.32], ["Mo", -9.69, -2.78, 8.67], ["Mo", -9.7, -14.13, 4.27], ["Mo", -2.43, -4.22, 0.02], ["Mo", -12.12, -9.93, 4.3], ["Mo", -2.43, -7.06, 8.64], ["Mo", -12.17, -1.37, 4.35], ["Mo", -4.89, 0.02, 0.04], ["Mo", -14.54, -5.67, 4.37], ["Mo", -14.49, -8.45, 0.03], ["Mo", -4.83, -2.76, -4.2], ["Mo", -16.99, -4.11, 0.0], ["Mo", -7.34, -10.0, 4.46], ["Mo", -0.01, -11.28, 8.68], ["Mo", -9.82, -5.69, 4.32]]}, "notes_on_the_results": {"doubts": ["In the relaxation up to 6 of a cell's atoms on sites moved by over 0.6 Å, so many of its defects may have changed their form, and the name says only how they began."]}, "run_times": ["relaxations with the learned potential PET-MAD, and not DFT, 4 runs (180 to 192 atoms): 23 to 58 s each on 4 vCPUs (Intel Xeon).", "PBEsol relaxation, in VASP, 7 runs (180 to 192 atoms): 213 to 1,959 s each on 32 vCPUs (AMD EPYC, Intel Xeon).", "r²SCAN single point with optical matrix elements, in VASP, 6 runs (180 to 192 atoms): 635 to 1,657 s each on 32 vCPUs (AMD EPYC, Intel Xeon).", "PBEsol single point with optical matrix elements, in VASP, 6 runs (180 to 192 atoms): 429 to 1,157 s each on 32 vCPUs (AMD EPYC, Intel Xeon).", "LDA single point with optical matrix elements, in VASP, 6 runs (180 to 192 atoms): 628 to 881 s each on 32 vCPUs (AMD EPYC, Intel Xeon)."]}